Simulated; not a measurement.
{"formula": "AgGaCr2O8", "space_group": "P-3", "property": "orbital make-up of the electronic states", "method": {"name": "r²SCAN, with Löwdin's projections of the states", "program": "our DFT code", "known_error": "In our tests on 61 crystals, our DFT code and VASP agreed within 0.05 eV on a centre and 1 point on a share nine times in ten, but another choice of orbitals often changes a share by 10 to 60% of itself, and typically moves a centre by 0.1 eV, or by 0.3 for an early metal's d and 0.7 for a metal's p."}, "notes": ["Our DFT code projects the states on free atoms' orbitals, made orthogonal by Löwdin's method, and our own script averages over energy, so counts and shares are approximate.", "A shell's centre is the mean energy of the middle 80% of its filled states, over all its element's atoms, and its marks are the means around their 10% and 90% points. Its count includes its share of the bonds, so a formally empty shell has one too.", "What a shell has below the lowest energy that is counted, as in the 2s bands of N, O and F, is left out, so its count can be short.", "Energies are from the valence-band top, and states are counted down to −12 eV, or −17 for Ga 4s. A shell may have gaps between its marks, so its centre is a mean and needn't be a level. Weight in a distant band can pull a mark far out, and the centre too.", "The shares of the highest filled and the lowest empty state are means over any states that are degenerate with them. Those within 0.3 eV can differ, since a flatter band nearby can outweigh that state.", "The rest of the states lies in shells that aren't named, such as most elements' outer s, or in no orbital, as between the atoms. Most metals' empty p shells aren't projected on, so their neighbours' counts and shares take in part of that weight.", "The remaining notes are on the crystal's structure and ground state.", "The gap in r²SCAN is typically 20 to 30% too narrow, by our tests."], "structure": {"cell": {"a": 5.405, "c": 6.358}, "sites": [["Ag", "1a", 0, 0, 0], ["Ga", "1b", 0, 0, 0.5], ["Cr", "2d", "1/3", "2/3", 0.2324], ["O", "2d", "1/3", "2/3", 0.9832], ["O", "6g", 0.1434, 0.33, 0.3134]], "relaxed_in": "r²SCAN", "starting_structure": "a calculated one from the Alexandria database"}, "values": {"filled_shells": {"Ag 4d": {"electrons_per_atom": 9.9, "centre_eV": -0.94, "lower_mark_eV": -2.7, "upper_mark_eV": -0.1}, "Ga 4s": {"electrons_per_atom": 0.4, "centre_eV": -7.34, "lower_mark_eV": -7.4, "upper_mark_eV": -6.0}, "Ga 4p": {"electrons_per_atom": 0.7, "centre_eV": -5.3, "lower_mark_eV": -6.0, "upper_mark_eV": -2.8}, "Cr 3d": {"electrons_per_atom": 3.9, "centre_eV": -4.44, "lower_mark_eV": -5.7, "upper_mark_eV": -2.9}, "O 2p": {"electrons_per_atom": 4.7, "centre_eV": -3.02, "lower_mark_eV": -5.5, "upper_mark_eV": -1.0}}, "shares_within_0.3_eV_of_the_valence_band_top_percent": {"Ag 4d": 59, "O 2p": 38, "Cr 3d": 2, "the rest": 1}, "shares_within_0.3_eV_of_the_conduction_band_bottom_percent": {"Cr 3d": 53, "O 2p": 35, "Ga 4p": 1, "Ga 4s": 1, "the rest": 10}, "shares_of_the_highest_filled_state_percent": {"Ag 4d": 51, "O 2p": 46, "Cr 3d": 3, "the rest": 1}, "shares_of_the_lowest_empty_state_percent": {"Cr 3d": 53, "O 2p": 30, "Ga 4p": 3, "Ga 4s": 1, "the rest": 14}}, "ground_state": {"method": "r²SCAN", "program": "our DFT code", "energy_above_hull_meV_per_atom": 22, "magnetic_order": "none"}, "run_times": {"this_property": ["Our DFT code, r²SCAN single point with density of states (12 atoms, 144 k-points, 1,296-point k-mesh for the density of states): 16 s on 16 vCPUs (AMD EPYC)."]}}